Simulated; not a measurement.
{"formula": "TcO2F3", "space_group": "P-1", "property": "orbital make-up of the electronic states", "method": {"name": "r²SCAN+rVV10, with Löwdin's projections of the states", "program": "our DFT code", "known_error": "In our tests on 61 crystals, our DFT code and VASP agreed within 0.05 eV on a centre and 1 point on a share nine times in ten, but another choice of orbitals often changes a share by 10 to 60% of itself, and typically moves a centre by 0.1 eV, or by 0.3 for an early metal's d and 0.7 for a metal's p."}, "notes": ["Our DFT code projects the states on free atoms' orbitals, made orthogonal by Löwdin's method, and our own script averages over energy, so counts and shares are approximate.", "A shell's centre is the mean energy of the middle 80% of its filled states, over all its element's atoms, and its marks are the means around their 10% and 90% points. Its count includes its share of the bonds, so a formally empty shell has one too.", "What a shell has below the lowest energy that is counted, as in the 2s bands of N, O and F, is left out, so its count can be short.", "Energies are from the valence-band top, and states are counted down to −12 eV. A shell may have gaps between its marks, so its centre is a mean and needn't be a level. Weight in a distant band can pull a mark far out, and the centre too.", "The shares of the highest filled and the lowest empty state are means over any states that are degenerate with them. Those within 0.3 eV can differ, since a flatter band nearby can outweigh that state.", "The rest of the states lies in shells that aren't named, such as most elements' outer s, or in no orbital, as between the atoms. Most metals' empty p shells aren't projected on, so their neighbours' counts and shares take in part of that weight.", "The remaining notes are on the crystal's structure and ground state.", "A real form can lie above another if it is made at high pressure or temperature. DFT can also misrank two forms, as r²SCAN puts rutile above anatase, and hcp Co above bcc.", "The gap of a halide in r²SCAN+rVV10 is typically 25 to 35% too narrow, by our tests."], "structure": {"cell": {"a": 7.596, "b": 7.683, "c": 11.507, "alpha": 89.06, "beta": 89.35, "gamma": 84.31}, "sites": [["Tc", "2i", 0.2212, 0.0583, 0.903], ["Tc", "2i", 0.2401, 0.0867, 0.3726], ["Tc", "2i", 0.2458, 0.4593, 0.1222], ["Tc", "2i", 0.2682, 0.468, 0.5903], ["O", "2i", 0.0718, 0.4118, 0.6301], ["O", "2i", 0.1939, 0.0274, 0.5077], ["O", "2i", 0.2103, 0.6184, 0.0244], ["O", "2i", 0.2327, 0.8679, 0.8375], ["O", "2i", 0.2616, 0.9006, 0.3016], ["O", "2i", 0.3202, 0.5586, 0.2353], ["O", "2i", 0.3365, 0.5654, 0.7064], ["O", "2i", 0.3869, 0.1551, 0.8447], ["F", "1a", 0, 0, 0], ["F", "1h", 0.5, 0.5, 0.5], ["F", "2i", 0.0114, 0.1624, 0.3309], ["F", "2i", 0.0169, 0.4451, 0.1702], ["F", "2i", 0.0416, 0.1726, 0.8157], ["F", "2i", 0.1592, 0.2819, 0.004], ["F", "2i", 0.2, 0.6619, 0.501], ["F", "2i", 0.2275, 0.3476, 0.4294], ["F", "2i", 0.2818, 0.2232, 0.2193], ["F", "2i", 0.3264, 0.9816, 0.0398], ["F", "2i", 0.3946, 0.2533, 0.6152], ["F", "2i", 0.459, 0.3587, 0.0648], ["F", "2i", 0.4769, 0.1127, 0.3876]], "relaxed_in": "r²SCAN+rVV10", "starting_structure": "a calculated one from the Materials Project"}, "values": {"filled_shells": {"Tc 4d": {"electrons_per_atom": 4.0, "centre_eV": -4.48, "lower_mark_eV": -5.3, "upper_mark_eV": -3.0}, "O 2p": {"electrons_per_atom": 4.3, "centre_eV": -1.95, "lower_mark_eV": -4.6, "upper_mark_eV": -0.2}, "F 2p": {"electrons_per_atom": 5.5, "centre_eV": -2.19, "lower_mark_eV": -4.9, "upper_mark_eV": -0.7}}, "shares_within_0.3_eV_of_the_valence_band_top_percent": {"O 2p": 76, "F 2p": 22, "the rest": 1}, "shares_within_0.3_eV_of_the_conduction_band_bottom_percent": {"Tc 4d": 55, "O 2p": 28, "F 2p": 15, "the rest": 2}, "shares_of_the_highest_filled_state_percent": {"O 2p": 72, "F 2p": 27, "the rest": 1}, "shares_of_the_lowest_empty_state_percent": {"Tc 4d": 56, "O 2p": 26, "F 2p": 16, "the rest": 2}}, "ground_state": {"method": "r²SCAN+rVV10", "program": "our DFT code", "energy_above_hull_meV_per_atom": 12, "magnetic_order": "none"}, "notes_on_the_results": {"notes": ["The remaining notes are on the crystal's structure and ground state.", "The crystal lies 12 meV per atom above another structure of this formula, one built by analogy with a form of ReO₂F₃, in space group P2_1/c."]}, "run_times": {"this_property": ["Our DFT code, r²SCAN+rVV10 single point with density of states (48 atoms, 48 k-points, 320-point k-mesh for the density of states): 4.0 min on 16 vCPUs (AMD EPYC)."]}}